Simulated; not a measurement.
{"formula": "CaScBO4", "space_group": "P2_1/m", "property": "electric field gradients and quadrupole couplings", "method": {"name": "r²SCAN", "program": "dft", "known_error": "In our tests on 74 crystals, 83 quadrupole couplings of various elements lay typically 10% from the measured ones, and within 25% four times in five, though small ones can be far off."}, "notes": ["The gradients are for atoms at rest. Vzz is the tensor's principal value of largest size. A coupling is the size of eQVzz/h, for the isotope's tabulated quadrupole moment Q (Stone, IAEA, INDC(NDS)-0833, 2021). A site's number counts its element's sites in the structure's order.", "The remaining notes are on the crystal's structure and ground state.", "The gap in r²SCAN is typically 20 to 30% too narrow, by our tests."], "caution": "Some of these results are doubtful; see the notes after them.", "structure": {"cell": {"a": 4.837, "b": 5.055, "c": 6.23, "beta": 107.66}, "sites": [["Ca", "2e", 0.2092, 0.25, 0.4267], ["Sc", "2e", 0.2868, 0.25, 0.9574], ["B", "2e", 0.7339, 0.25, 0.8149], ["O", "2e", 0.9101, 0.25, 0.0542], ["O", "2e", 0.9231, 0.25, 0.6681], ["O", "4f", 0.4656, 0.5197, 0.2262]], "relaxed_in": "r²SCAN", "starting_structure": "a calculated one from the Alexandria database"}, "values": {"sites": {"Ca": {"Vzz_1e21_V_per_m2": -2.9, "asymmetry": 0.03, "isotope": "43Ca", "quadrupole_coupling_size_MHz": 2.86, "highest_NQR_line_MHz": 0.613}, "Sc": {"Vzz_1e21_V_per_m2": 4.06, "asymmetry": 0.85, "isotope": "45Sc", "quadrupole_coupling_size_MHz": 21.6, "highest_NQR_line_MHz": 4.27}, "B": {"Vzz_1e21_V_per_m2": 0.085, "asymmetry": 0.92, "Vzz_axis": "along b", "isotope": "11B", "quadrupole_coupling_size_MHz": 0.083, "highest_NQR_line_MHz": 0.047}, "O1": {"Vzz_1e21_V_per_m2": 5.16, "asymmetry": 0.31, "isotope": "17O", "quadrupole_coupling_size_MHz": 3.2, "highest_NQR_line_MHz": 0.941}, "O2": {"Vzz_1e21_V_per_m2": 5.35, "asymmetry": 0.02, "isotope": "17O", "quadrupole_coupling_size_MHz": 3.31, "highest_NQR_line_MHz": 0.994}, "O3": {"Vzz_1e21_V_per_m2": 3.47, "asymmetry": 0.18, "isotope": "17O", "quadrupole_coupling_size_MHz": 2.15, "highest_NQR_line_MHz": 0.64}}}, "ground_state": {"method": "r²SCAN", "program": "dft", "energy_above_hull_meV_per_atom": 86, "magnetic_order": "none"}, "notes_on_the_results": {"notes": ["By Löwdin's projections, B's p orbital along the axis of Vzz holds 0.62 electrons, and the two across it 0.63 each on average. These counts move charge from anions to cations, so they compare only between sites with like neighbours, and to about 0.03 electron. In our tests an imbalance of under 0.2 electron followed the gradient poorly.", "Where the asymmetry is near 1, Vzz's sign and axis say little.", "The remaining notes are on the crystal's structure and ground state.", "The crystal lies 86 meV per atom above another structure of this formula, a measured one (COD 7044319) in space group Pnma."]}, "run_times": {"this_property": ["r²SCAN single point with electric field gradients (14 atoms, 240 k-points): 27 s on 4 vCPUs (Intel Xeon).", "r²SCAN single point (14 atoms, 240 k-points): 40 s on 4 vCPUs (Intel Xeon).", "Together these used 4.5 vCPU-minutes."]}}